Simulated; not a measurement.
{"formula": "Rb2PtCl6", "space_group": "Fm-3m", "property": "point defect", "of": {"defect": "Pt vacancy"}, "method": {"name": "HSE06 supercell at one k-point, with the atoms held where r²SCAN+rVV10 left them after a search in PBEsol, and corrected for its size", "program": "VASP 6.6.1, with our DFT code for the band gap and the permittivities, and pydefect 0.10.1 for the correction"}, "notes": ["Charges from +2 to −4 were calculated, in a supercell of 54 atoms whose images lie 12.0 Å apart. There, at one mean-value k-point, away from Γ, VASP relaxed 37 defect structures with PBEsol, and then, with r²SCAN+rVV10, the best at each charge that the defect held. A relaxation stops, often at its first step in the second functional, once it is predicted to gain under 4 meV more in the first or 8 meV in the second, and that gain is counted. One that runs out of steps may have up to 50 meV left. The size correction (after Kumagai and Oba) uses a static permittivity of 5.4.", "At a charge of −2 or above, the vacancy's holes can bond the anions around it in many ways. So further starting structures brought those anions together, or moved one towards the empty site. The most promising new structures, if any, were also relaxed in r²SCAN+rVV10, and count where it finds them clearly lower. A still lower one isn't ruled out.", "In such a compound of Pt, HSE06's gap may be too wide as well as too narrow, and the levels' depths err with it.", "The remaining notes are on the crystal's structure and ground state.", "In our tests on compounds of Rh, Ir, Pd, Pt or Au with oxygen or a halogen, the gap in r²SCAN+rVV10 was typically 30 to 50% narrower than HSE06's, which may itself be too wide.", "With spin–orbit coupling a gap in r²SCAN+rVV10 is usually too narrow, so it needn't be nearer the real one than the gap without."], "caution": "Some of these results are doubtful; see the notes after them.", "values": {"host_band_gap_eV": 3.15, "stable_charges": [2, 1, 0, -1, -2], "transition_levels": [{"charges": "+2/+1", "above_valence_band_eV": 0.62, "below_conduction_band_eV": 2.54}, {"charges": "+1/0", "above_valence_band_eV": 1.23, "below_conduction_band_eV": 1.92}, {"charges": "0/-1", "above_valence_band_eV": 2.26, "below_conduction_band_eV": 0.9}, {"charges": "-1/-2", "above_valence_band_eV": 2.77, "below_conduction_band_eV": 0.39}]}, "structure": {"cell": {"a": 9.824}, "sites": [["Rb", "8c", 0.25, 0.25, 0.25], ["Pt", "4a", 0, 0, 0], ["Cl", "24e", 0.2374, 0, 0]], "relaxed_in": "r²SCAN+rVV10", "starting_structure": "a measured one from the Crystallography Open Database"}, "ground_state": {"method": "r²SCAN+rVV10", "program": "our DFT code", "energy_above_hull_meV_per_atom": 0, "magnetic_order": "none"}, "notes_on_the_results": {"notes": ["VASP then ran HSE06 on six of the defect's structures and on the perfect cell, with the atoms held. Those are the states that were stable in r²SCAN or might become so, and the hybrid hasn't tested any other charge. The valence-band top is the perfect cell's highest level, moved by r²SCAN's step from its k-point to the true top, and the gap of 3.2 eV is HSE06's by our DFT code. These values leave out spin–orbit coupling, which narrows the ground state's gap by 0.14 eV.", "As the Fermi level rises through the gap, the defect's charge goes from +2 to +1, then 0, then −1, then −2. (+2/+1) lies 0.62 eV above the valence-band top and 2.54 eV below the conduction-band bottom. (+1/0) lies 1.23 eV above the valence-band top and 1.92 eV below the conduction-band bottom. (0/−1) lies 2.26 eV above the valence-band top and 0.90 eV below the conduction-band bottom. (−1/−2) lies 2.77 eV above the valence-band top and 0.39 eV below the conduction-band bottom.", "Counting from the valence-band top, the study from r²SCAN+rVV10's energies, in the same gap, has (+2/+1) at 0.51 eV; (+1/0) at 0.89 eV; (0/−1) at 2.14 eV; (−1/−2) at 2.74 eV.", "At a charge of −2, one Cl atom nearby moves 1.8 Å, into the empty site, and then has 2 Cl at 2.29 Å. At a charge of −1, with one unpaired electron and 96% of the atoms' spin on three Cl, one Cl atom nearby moves 2.0 Å, into the empty site, and then has 4 Cl at 2.28 to 2.76 Å. At a charge of 0, one Cl atom nearby moves 2.0 Å, into the empty site, and then has 4 Cl at 2.30 Å. At a charge of +1, with one unpaired electron and 64% of the atoms' spin on one Cl, one Cl atom nearby moves 2.3 Å, and then has 1 Cl at 2.03 Å, while one other Cl atom moves 1.8 Å towards the site, and 5 atoms have between them formed 3 Cl–Cl bonds of 2.03 to 2.30 Å. At a charge of +2, one Cl atom nearby moves 2.3 Å, into the empty site, and then has 3 Cl at 2.27 to 2.51 Å, while 2 other Cl atoms move 1.3 to 2.1 Å, and 7 atoms have between them formed 4 Cl–Cl bonds of 2.03 to 2.30 Å.", "At a charge of +1, HSE06 leaves a force of 0.8 eV/Å, net of any in the perfect cell, on an atom, so that state might gain up to some tenths of an eV by relaxing.", "At a charge of −1, 0 and +2 it has in effect become Cl on Pt's site beside a vacancy of Cl. No barrier to that change was calculated, so a plain vacancy may persist, with other levels. Only the nearest neighbours are listed, so longer bonds may be left out."], "on_the_method": {"known_error": "This sort of defect wasn't checked systematically, but donors' levels deeper than 0.1 eV were 0.3 eV from measured ones on average, and anion vacancies' 0.5 eV."}}, "run_times": {"this_property": ["Our DFT code, r²SCAN single point, 2 runs (9 atoms): 5 s (4×4×4 k-mesh) and 9 s (6×6×6 k-mesh) on 4 vCPUs (AMD EPYC).", "Our DFT code, r²SCAN single point with band energies, 2 runs (9 atoms, 4×4×4 k-mesh): 6 s (bands at 3 k-points) and 9 s (bands at 20 k-points) on 4 vCPUs (AMD EPYC).", "Our DFT code, HSE06 single point (9 atoms, 4×4×4 k-mesh): 18 s on 16 vCPUs (AMD EPYC).", "Our DFT code, r²SCAN single point with band energies (9 atoms, 5×5×5 k-mesh, bands at 4 k-points): 9 s on 4 vCPUs (AMD EPYC).", "Our DFT code, r²SCAN DFPT Γ-point phonons, permittivity and Born charges with their ground state (9 atoms, 4×4×4 k-mesh, further k-points of its own for the field's response): 18 s on 16 vCPUs (AMD EPYC).", "pydefect, finite-size charge corrections, 53 runs: 2 to 4 s each on 4 vCPUs, summing to 2.1 min.", "Its runs, timed or not, include those on the perfect crystal, and the semilocal search for the defect's structures."]}}